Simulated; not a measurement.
{"formula": "Sr3In4Pb", "space_group": "Cmcm", "property": "surface energy and work function", "of": {"face": "(0 0 1)", "terminations": ["SrPb, with Sr at 2.36 Å beneath it as cut", "Sr, with In at 0.18 Å beneath it as cut"]}, "method": {"name": "r²SCAN on a slab", "program": "dft", "known_error": "In our r²SCAN tests, work functions were 0.2 eV too low on average and up to 0.7 (37 faces of 16 crystals), and five elements' mean surface energies within 21% of measurement; compounds' are untested."}, "notes": ["The surface stress is rough: in our test on one face of a metal, it went from 0.8 to 1.9 N/m with the mesh and the thickness.", "The cut breaks 9.9 Sr–In (3.59 to 3.71 Å), 9.9 Sr–Sr (3.99 to 4.42 Å), 6.6 Sr–Pb (3.57 Å) and 3.3 In–Pb (3.03 Å) bonds per nm², for the two new faces together.", "The slab's two sides differ, so its energy and stress are their means, and any pair of numbers is in the order of the terminations.", "The slab is bare and stoichiometric. A learned potential (PET-OMat) chose its cut and starting positions, from which r²SCAN relaxed it, with its middle held. A reconstruction may have been missed, and no other thickness was tried.", "The values leave out spin–orbit coupling."], "values": {"mean_surface_energy_J_per_m2": 0.55, "work_function_eV": [3.18, 2.95], "mean_tensile_surface_stress_averaged_over_directions_N_per_m": 1.0, "outer_atoms_move_out_from_slab_middle_A": [{"Sr": 0.14, "Pb": 0.1}, {"Sr": -0.06}]}, "structure": {"cell": {"a": 5.126, "b": 11.876, "c": 16.624}, "sites": [["Sr", "4c", 0, 0.1365, 0.25], ["Sr", "8f", 0, 0.4071, 0.1079], ["In", "8f", 0, 0.115, 0.0347], ["In", "8f", 0, 0.2941, 0.5968], ["Pb", "4c", 0, 0.8438, 0.25]], "relaxed_in": "r²SCAN", "starting_structure": "a calculated one from the Materials Project", "slab": {"atoms": 16, "thickness_A": 16.6, "surface_cell": {"a": 5.13, "b": 6.47, "gamma": 66.7}}}, "ground_state": {"method": "r²SCAN", "program": "dft", "energy_above_hull_meV_per_atom": 14, "magnetic_order": "none"}, "notes_on_the_results": {"notes": ["Another cut of this face gives 0.66 J/m²."]}, "run_times": {"this_property": ["The learned potential PET-OMat, first guess at the structure, which DFT may not use (16 atoms): 7 s on 4 vCPUs (Intel Xeon).", "The learned potential PET-OMat, screening and relaxations of candidate slabs, 3 runs (at most 112 atoms): from 26 s (1 face) to 4.6 min (14 faces) on 16 vCPUs, summing to 5.6 min.", "r²SCAN relaxation in a fixed cell, 4 runs (cell with vacuum, 5 steps): from 43 s (32 atoms, 24 k-points) to 74 s (64 atoms, 12 k-points) on 16 vCPUs (AMD EPYC), summing to 3.9 min.", "r²SCAN single point, 8 runs: from 23 s (16 atoms, 484 k-points) to 1.9 min (16 atoms, 520 k-points) on 16 vCPUs (AMD EPYC), summing to 7.4 min.", "Together these used 4.5 vCPU-hours.", "These runs were for 4 cuts of its faces together."]}}